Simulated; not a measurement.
{"formula": "Bi2CdRhO6", "space_group": "R3", "property": "electric field gradients and quadrupole couplings", "method": {"name": "r²SCAN", "program": "dft", "known_error": "In our tests on 74 crystals, none a known magnet or with a U, 83 quadrupole couplings lay typically 10% from the measured ones, but small ones can be far off, and in four salts with nearly degenerate d orbitals Fe's Mössbauer splittings were mostly 1.6 to 3 times too large."}, "notes": ["The gradients are for atoms at rest. Vzz is the tensor's principal value of largest size. A coupling is the size of eQVzz/h, for the isotope's tabulated quadrupole moment Q (Stone, IAEA, INDC(NDS)-0833, 2021, and for Bi arXiv:2503.19488). A site's number counts its element's sites in the structure's order. The gradients are calculated with harder PAW data than usual, which can change the gradients at elements other than Bi by about a tenth.", "Spin–orbit coupling is left out, which can move the gradients at and beside Bi. In our tests it moved some heavy elements' by next to nothing, and Bi's in Bi₂Se₃ by over half.", "The gradients are those of the magnetic state, whose order, uneven filling of the orbitals or slight distortion can give a site a gradient or an asymmetry that the structure's symmetry forbids. Where it makes a site's atoms differ, the largest is given. An NQR line leaves out the hyperfine field of that order, which would split it.", "The remaining notes are on the crystal's structure and ground state.", "Without a U, r²SCAN can turn an insulating oxide or halide with moments into a metal.", "The magnetic orders were compared without spin–orbit coupling, which is strong on Rh, and can change which is lowest.", "r²SCAN can give a metal moments that are too large, or that the real one lacks, and can choose the wrong order."], "caution": "Some of these results are doubtful; see the notes after them.", "structure": {"cell": {"a": 5.763, "c": 14.294}, "sites": [["Bi", "3a", 0, 0, 0], ["Bi", "3a", 0, 0, 0.4903], ["Cd", "3a", 0, 0, 0.2235], ["Rh", "3a", 0, 0, 0.7043], ["O", "9b", 0.069, 0.3384, 0.774], ["O", "9b", 0.085, 0.6976, 0.2815]], "relaxed_in": "r²SCAN", "starting_structure": "a calculated one from the Alexandria database"}, "values": {"sites": {"Bi1": {"Vzz_1e21_V_per_m2": -2.65, "asymmetry": 0.0, "Vzz_axis": "along c", "isotope": "209Bi", "quadrupole_coupling_size_MHz": 27.0, "highest_NQR_line_MHz": 4.5}, "Bi2": {"Vzz_1e21_V_per_m2": -9.41, "asymmetry": 0.0, "Vzz_axis": "along c", "isotope": "209Bi", "quadrupole_coupling_size_MHz": 96.0, "highest_NQR_line_MHz": 16.0}, "Cd": {"Vzz_1e21_V_per_m2": 6.58, "asymmetry": 0.0}, "Rh": {"Vzz_1e21_V_per_m2": 1.02, "asymmetry": 0.0}, "O1": {"Vzz_1e21_V_per_m2": -5.25, "asymmetry": 0.77, "isotope": "17O", "quadrupole_coupling_size_MHz": 3.25, "highest_NQR_line_MHz": 0.893}, "O2": {"Vzz_1e21_V_per_m2": 5.28, "asymmetry": 0.79, "isotope": "17O", "quadrupole_coupling_size_MHz": 3.27, "highest_NQR_line_MHz": 0.894}}}, "ground_state": {"method": "r²SCAN", "program": "dft", "energy_above_hull_meV_per_atom": 67, "magnetic_order": "ferromagnetic"}, "notes_on_the_results": {"notes": ["By Löwdin's projections, Bi1's p orbital along the axis of Vzz holds 0.57 electrons, and the two across it 0.55 each on average; Bi2's p orbital along the axis of Vzz holds 0.58 electrons, and the two across it 0.55 each on average. These counts move charge from anions to cations, so they compare only between sites with like neighbours, and to about 0.03 electron. In our tests an imbalance of under 0.2 electron followed the gradient poorly.", "At Cd, Rh, O1 and O2, a coarser mesh of k-points may change the gradient by up to a quarter, or by 0.04 × 10²¹ V/m² where it is small.", "The remaining notes are on the crystal's structure and ground state.", "The Rh ions lie on a symmetry axis and, by a rough count from the net moment, may have their d level partly filled, and no run started from a Jahn–Teller distortion that alternates from ion to ion. So r²SCAN could have missed a gap that needs such a distortion, or an order of the orbitals or charges.", "Spin–orbit coupling takes the ground state's density of states at the Fermi level from 0.17 to 0.22 per eV per atom."]}, "run_times": {"this_property": ["r²SCAN single point with electric field gradients, 2 runs (10 atoms, spin-polarised, 800 eV cutoff): 3.0 min (11×11×11 k-mesh) and 3.8 min (14×14×14 k-mesh) on 16 vCPUs (Intel Xeon).", "r²SCAN single point (10 atoms, 1,024 k-points, spin-polarised): 47 s on 16 vCPUs (Intel Xeon).", "Together these used 2.0 vCPU-hours."]}}